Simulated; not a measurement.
{"formula": "CuCoCl3", "space_group": "C2/m", "property": "band gap", "method": {"name": "HSE06, without phonons or spin–orbit coupling", "program": "dft", "known_error": "In our tests on 44 magnetic insulators of 3d metals, HSE06 missed the measured gap, mostly an edge of absorption, by 0.7 eV on average, and was usually too wide."}, "notes": ["Whether the gap is direct is judged in the zone of the magnetic cell, which is twice as large as the crystal's primitive cell and folds its bands.", "Excitations within a partly filled d shell can absorb light far below this gap.", "The remaining notes are on the crystal's structure and ground state.", "r²SCAN binds monovalent Cu in halides too weakly against divalent Cu and the metal, by 0.3 to 0.5 eV for each Cu atom in our tests against measurement. So it makes the real CuCl, CuBr and CuI unstable, and halides with less Cu too stable.", "r²SCAN+U+rVV10 can choose the wrong magnetic order, or give one to a crystal that really has none."], "structure": {"cell": {"a": 13.843, "b": 3.706, "c": 8.926, "beta": 98.21}, "sites": [["Cu", "4i", 0.1392, 0, 0.256], ["Co", "4i", 0.3906, 0, 0.1768], ["Cl", "4i", 0.1334, 0, 0.9797], ["Cl", "4i", 0.2946, 0, 0.3555], ["Cl", "4i", 0.4521, 0, 0.7052]], "relaxed_in": "r²SCAN+U+rVV10 (U = 2.3 eV on Co)", "starting_structure": "a calculated one from the Alexandria database"}, "values": {"band_gap_eV": 2.68, "gap_type": "indirect", "least_direct_gap_eV": 2.76, "sizes_of_the_largest_moments_within_atomic_spheres_μB": {"Co": 2.56}}, "ground_state": {"method": "r²SCAN+U+rVV10", "program": "dft", "energy_above_hull_meV_per_atom": 88, "band_gap_eV": 1.21, "magnetic_order": "antiferromagnetic"}, "run_times": {"this_property": ["HSE06 single point with band energies (20 atoms, 18 k-points, bands at 7 k-points, spin-polarised): 2.3 min on 16 vCPUs (Intel Xeon)."]}}